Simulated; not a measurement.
{"formula": "AgAu5Si", "space_group": "P4/mmm", "property": "optical response and colour of a metal", "method": {"name": "r²SCAN", "program": "dft", "known_error": "In our tests on 21 metals, its reflectance near 633 nm missed the measured one by 4 percentage points in the median, but by 19 to 28 in copper, TiN and AuAl₂, and in an earlier test by 38 in VN."}, "notes": ["The spectrum is that of independent particles, without local fields or spin–orbit coupling. The free electrons' damping isn't calculated, but taken as 0.1 eV. The transitions between bands are smeared by 0.1 eV, and their lifetimes, which would smooth peaks and dips, are left out.", "A reflectance is a flat surface's at normal incidence, and the colour is that of its mirror reflection in daylight. They and ε are means over polarisations. The film is free-standing and has that mean ε, and the sunlight is AM1.5G. The sphere is far smaller than the wavelength, and a value for a range is a mean over photon energy.", "r²SCAN puts the filled d bands of Au too high, so any transitions from them begin too low, in a true metal by some tenths of an eV.", "The lowest plasmon is taken as the first energy at which ε₁ rises through zero with an ε₂ under 2, or under 5 if that zero is sharp."], "caution": "The crystal's structure or ground state is in some doubt; see the notes after the results.", "values": {"unscreened_plasma_energy_of_free_electrons_eV": 7.45, "least_unscreened_plasma_energy_over_polarisations_eV": 7.03, "polarisation_of_plasmon_and_onset": "none, as they are those of the mean ε", "lowest_plasmon_eV": null, "interband_onset_eV": null, "reflectance_percent": {"450 nm": 53, "550 nm": 74, "633 nm": 79, "650 nm": 80}, "permittivity_at_633_nm": {"ε1": -16, "ε2": 9.8}, "interband_ε2": {"0.5 eV": 77, "0.75 eV": 38, "1 eV": 24, "1.25 eV": 19, "1.5 eV": 16, "2 eV": 8.7, "3 eV": 6.8, "5 eV": 4.6}, "plasmonic_quality_−ε1/ε2_at_633_nm": 1.6, "colour_CIELAB": {"L*": 89, "a*": -1, "b*": 16, "C*": 16}, "sunlight_absorbed_by_an_opaque_piece_percent": 23, "daylight_through_a_10_nm_film_percent": 40, "width_of_hyperbolic_range_eV": 0.0, "absorption_of_a_small_sphere_in_water_um2_per_um3": {"400 to 700 nm": 27, "700 to 1350 nm": 2.4}, "mean_interband_ε2_from_800_to_2500_nm": 30}, "structure": {"cell": {"a": 4.179, "c": 7.059}, "sites": [["Ag", "1a", 0, 0, 0], ["Au", "1c", 0.5, 0.5, 0], ["Au", "4i", 0, 0.5, 0.2924], ["Si", "1b", 0, 0, 0.5]], "relaxed_in": "r²SCAN", "starting_structure": "a calculated one from the Alexandria database"}, "ground_state": {"method": "r²SCAN", "program": "dft", "energy_above_hull_meV_per_atom": 25, "magnetic_order": "none"}, "notes_on_the_results": {"notes": ["The free electrons' plasma energy is 7.45 eV (7.6 across c and 7.0 along c). The mean ε₁ first rises through zero at 5.46 eV, but with an ε₂ of 4.3 that is too damped to count as a plasmon. With such a loss a zero counts only if its width is under a fifth of its energy, and this one's width is more than that energy. The mean ε has no plasmon up to 23 eV.", "The mean ε₂ of the transitions between bands is already over 1 at 0.3 eV, the lowest energy that is looked at, so no onset is given.", "At 633 nm, depending on the polarisation, it reflects 82% across c and 74% along c, a contrast of 8 points.", "The absorption of a small sphere of it in water has no strong, clear peak between 0.5 and 5 eV, but rises to 82 μm² per μm³ by 5 eV. The sphere's plasmon needs ε₁ near −3.5 and a small ε₂.", "From 5.32 eV to 5.62 eV, ε₁ is negative for one polarisation and positive for another. But to count as hyperbolic it has to be larger in size than ε₂ in both, and no such range is 0.05 eV wide. Within that stretch it comes nearest at 5.54 eV, where ε is 0.20 + 4.4i across c and −0.18 + 3.8i along c.", "The remaining notes are on the crystal's structure and ground state.", "Another structure of this formula, one from OQMD in space group P4/mmm too but with its atoms arranged differently, lies 19 meV per atom below the crystal."]}, "run_times": {"this_property": ["r²SCAN single point with independent-particle optics (7 atoms, 486 k-points, 99 bands, k·p interpolation between the k-points): 39 s on 4 vCPUs (AMD EPYC)."]}}